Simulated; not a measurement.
{"formula": "Mg2NbIr2", "space_group": "Cmmm", "property": "orbital make-up of the electronic states", "method": {"name": "r²SCAN, with Löwdin's projections of the states", "program": "our DFT code", "known_error": "In our tests on 61 crystals, our DFT code and VASP agreed within 0.05 eV on a centre and 1 point on a share nine times in ten, but another choice of orbitals often changes a share by 10 to 60% of itself, and typically moves a centre by 0.1 eV, or by 0.3 for an early metal's d and 0.7 for a metal's p."}, "notes": ["Our DFT code projects the states on free atoms' orbitals, made orthogonal by Löwdin's method, and our own script averages over energy, so counts and shares are approximate.", "A shell's centre is the mean energy of the middle 80% of its filled states, over all its element's atoms, and its marks are the means around their 10% and 90% points. Its count includes its share of the bonds, so a formally empty shell has one too.", "Energies are from the Fermi level, and states are counted down to −12 eV, or −17 for Nb 4d. A shell may have gaps between its marks, so its centre is a mean and needn't be a level. Weight in a distant band can pull a mark far out, and the centre too.", "Densities of states are of both spins, and are converged to about 5%, except beside narrow peaks and in dips. Those at the Fermi level are averaged over about 0.1 eV, so beside a steep edge they take in its tail.", "The rest of the states lies in shells that aren't named, such as most elements' outer s, or in no orbital, as between the atoms. Most metals' empty p shells aren't projected on, so their neighbours' counts and shares take in part of that weight.", "These states are calculated without spin–orbit coupling, which would split Ir 5d."], "structure": {"cell": {"a": 3.013, "b": 19.56, "c": 2.989}, "sites": [["Mg", "4i", 0, 0.1748, 0], ["Nb", "2a", 0, 0, 0], ["Ir", "4j", 0, 0.4124, 0.5]], "relaxed_in": "r²SCAN", "starting_structure": "a calculated one from the Alexandria database"}, "values": {"filled_shells": {"Nb 4d": {"electrons_per_atom": 4.1, "centre_eV": -3.29, "lower_mark_eV": -5.5, "upper_mark_eV": -0.4}, "Ir 5d": {"electrons_per_atom": 8.2, "centre_eV": -3.09, "lower_mark_eV": -5.0, "upper_mark_eV": -1.4}}, "states_at_the_fermi_level_per_eV_per_atom": 0.53, "mean_states_per_eV_per_atom_in_ranges_from_the_fermi_level": {"−1.5 to 0 eV": 0.57, "−0.3 to 0 eV": 0.53, "0 to 0.3 eV": 0.53, "0 to 1.5 eV": 0.53}, "shares_at_the_fermi_level_percent": {"Nb 4d": 44, "Ir 5d": 33, "the rest": 24}, "states_at_the_fermi_level_per_eV_per_atom_of_its_element": {"Nb 4d": 1.16, "Ir 5d": 0.43}}, "ground_state": {"method": "r²SCAN", "program": "our DFT code", "energy_above_hull_meV_per_atom": 66, "magnetic_order": "none"}, "notes_on_the_results": {"notes": ["Within 1.5 eV of the Fermi level the density of states, per eV and atom and averaged over about 0.1 eV, is highest (0.91) at the lower end of that range. Within 1.5 eV of the Fermi level it is lowest (0.37) at +0.50 eV."]}, "run_times": {"this_property": ["Our DFT code, r²SCAN single point with density of states (5 atoms, 12×12×12 k-mesh, 22×22×22 k-mesh for the density of states): 24 s on 16 vCPUs (AMD EPYC)."]}}